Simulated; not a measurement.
{"formula": "C16H18ClN3O", "space_group": "P-1", "property": "refractive index and optical absorption", "method": {"name": "r²SCAN+rVV10 by independent particles, moved to HSE06's gap, without excitons, local fields, phonons or spin–orbit coupling", "program": "dft", "known_error": "In our tests on three crystals of molecules or rare-gas atoms the refractive index was 6 to 9% too high, partly because their relaxed cells are denser than the measured ones."}, "notes": ["Local fields, which are strong in a molecule or a molecular ion, would lower the index most along its bonds, and can halve the birefringence, though they hardly changed a carbonate's.", "The onsets rest on HSE06's gap, which is too narrow in such crystals, and leave out excitons, which lower a real edge and so take back much of that error, or reverse it. In our two tests, that gap lay 0.3 and 0.4 eV above the measured edge of absorption.", "Coordinates of k are in the reciprocal axes of the conventional cell.", "The remaining notes are on the crystal's structure and ground state.", "In a crystal of molecules, the gap in r²SCAN+rVV10 was typically 35 to 45% narrower than by G₀W₀ in our tests."], "caution": "The crystal's structure or ground state is in some doubt; see the notes after the results.", "values": {"refractive_index_at_long_wavelengths": 1.82, "electronic_permittivity": 3.32, "refractive_index_at_589_nm": 1.9, "refractive_index_at_589_nm_by_polarisation": {"at 44° from b": 1.56, "at 35° from a": 1.92, "at 15° from c": 2.17}, "birefringence_at_long_wavelengths": 0.486, "birefringence_at_589_nm": 0.605, "abbe_number": 12, "onset_of_direct_absorption_at_1_per_μm_eV": 3.25, "onset_above_band_gap_eV": 0.0, "onset_of_direct_absorption_at_10_per_μm_eV": 3.43, "direct_absorption_at_589_nm_per_μm": 0, "efficiency_of_an_ideal_solar_cell_0.5_μm_thick_by_direct_absorption_percent": 2.5}, "structure": {"cell": {"a": 5.016, "b": 9.688, "c": 14.911, "alpha": 103.01, "beta": 92.42, "gamma": 90.19}, "sites": [["C", "2i", -0.0468, 0.2695, 0.5006], ["C", "2i", -0.0201, 0.3381, 0.419], ["C", "2i", 0.082, 0.7651, 0.6738], ["C", "2i", 0.1879, 0.1896, 0.7958], ["C", "2i", 0.2038, 0.6331, 0.9281], ["C", "2i", 0.293, 0.2745, 0.7425], ["C", "2i", 0.3263, 0.7924, 0.5006], ["C", "2i", 0.3063, 0.1989, 0.8834], ["C", "2i", 0.3316, 0.85, 0.6743], ["C", "2i", 0.3821, 0.9042, 0.5898], ["C", "2i", 0.3459, 0.1342, 0.1112], ["C", "2i", 0.3671, 0.6254, 0.1377], ["C", "2i", 0.4082, 0.1801, 0.0274], ["C", "2i", 0.4096, 0.7215, 0.9903], ["C", "2i", 0.5116, 0.3652, 0.7766], ["C", "2i", 0.4722, 0.71, 0.0825], ["H", "2i", 0.0166, 0.1205, 0.7716], ["H", "2i", -0.0048, 0.3478, 0.5648], ["H", "2i", 0.0063, 0.6803, 0.9357], ["H", "2i", 0.0921, 0.706, 0.7282], ["H", "2i", 0.0837, 0.161, 0.3094], ["H", "2i", 0.0914, 0.0593, 0.9446], ["H", "2i", 0.1582, 0.5731, 0.5737], ["H", "2i", 0.0999, 0.1849, 0.4976], ["H", "2i", 0.1919, 0.5291, 0.9449], ["H", "2i", 0.2054, 0.2738, 0.6749], ["H", "2i", 0.1807, 0.3826, 0.4189], ["H", "2i", 0.2479, 0.994, 0.5898], ["H", "2i", 0.2515, 0.6151, 0.8558], ["H", "2i", 0.2012, 0.5532, 0.1138], ["H", "2i", 0.3516, 0.8384, 0.4409], ["H", "2i", 0.2659, 0.8329, 0.8387], ["H", "2i", 0.4713, 0.7069, 0.4954], ["H", "2i", 0.5854, 0.9471, 0.5958], ["O", "2i", 0.1206, 0.0869, 0.1205], ["N", "2i", 0.2384, 0.1341, 0.9512], ["N", "2i", 0.4569, 0.8487, 0.8221], ["N", "2i", 0.5053, 0.8873, 0.7414], ["Cl", "2i", 0.3744, 0.5233, 0.2914]], "relaxed_in": "r²SCAN+rVV10", "starting_structure": "a measured one from the Crystallography Open Database"}, "ground_state": {"method": "r²SCAN+rVV10", "program": "dft", "energy_above_hull_meV_per_atom": 198, "magnetic_order": "none"}, "notes_on_the_results": {"notes": ["Every transition is moved up by 0.68 eV, which makes the least direct gap 3.25 eV, as in HSE06. That is also its band gap.", "The transition across r²SCAN+rVV10's least direct gap, at the zone-boundary point k = (0.5, 0.5, −0.5), is weak: its Kane energy 2|p|²/m is 0.50 eV, as a mean over polarisations. The first transition at that point whose mean Kane energy is 1 eV or more lies 0.60 eV higher.", "Some polarisation reaches 1 per μm at 3.25 eV, and each has done so by 4.79 eV. But they don't all reach it at once until 4.96 eV.", "Up to 10 eV, the mean ε₂, smoothed by 0.1 eV, has peaks of 5.0 at 4.1 eV, 2.8 at 5.5 eV and 1.1 at 7.1 eV.", "The remaining notes are on the crystal's structure and ground state.", "The crystal's relaxation moved far from the starting structure.", "Its volume ends 8% smaller than in the measured structure from which it began. The calculation leaves out thermal and zero-point expansion."]}, "run_times": {"this_property": ["HSE06 single point with band energies (78 atoms, 18 k-points, bands at 6 k-points): 1.8 min on 32 vCPUs (Intel Xeon).", "r²SCAN+rVV10 single point with independent-particle optics (78 atoms, 30 k-points, 288 bands, k·p interpolation between the k-points): 48 s on 16 vCPUs (AMD EPYC).", "r²SCAN+rVV10 single point with independent-particle optics (78 atoms, 30 k-points, 1 k-point for the optics, 106 empty bands): 35 s on 16 vCPUs (AMD EPYC).", "Together these used 81 vCPU-minutes."]}}